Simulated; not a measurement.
{"formula": "MgMoN2", "space_group": "P6_3/mmc", "property": "point defect", "of": {"defect": "Co on Mg's site"}, "method": {"name": "HSE06 supercell at one k-point, with the atoms held where r²SCAN left them after a search in PBEsol, and corrected for its size", "program": "VASP 6.6.1, with our DFT code for the band gap and the permittivities, and pydefect 0.10.1 for the correction", "known_error": "Twelve levels of V to Ni in five semiconductors, none an oxide or halide, lay 0.2 eV too near the valence band on average and up to 0.75."}, "notes": ["Charges from +3 to −1 were calculated, in a supercell of 96 atoms whose images lie 10.1 Å apart. There, at one mean-value k-point, away from Γ, VASP relaxed 23 defect structures with PBEsol, and then, with r²SCAN, the best at each charge that the defect held. A relaxation stops, often at its first step in the second functional, once it is predicted to gain under 4 meV more in the first or 8 meV in the second, and that gain is counted. One that runs out of steps may have up to 50 meV left. The size correction (after Kumagai and Oba) uses a static permittivity of 11.0 to 17.3 by axis.", "Where Co has a partly filled d or f shell, its levels are less sure, since its structures and spins are r²SCAN's, and a hybrid too can misplace such a shell.", "Only the nearest neighbours are listed, so longer bonds may be left out."], "structure": {"cell": {"a": 2.909, "c": 10.527}, "sites": [["Mg", "2a", 0, 0, 0], ["Mo", "2c", "1/3", "2/3", 0.25], ["N", "4f", "1/3", "2/3", 0.6275]], "relaxed_in": "r²SCAN", "starting_structure": "a measured one from the Crystallography Open Database"}, "values": {"host_band_gap_eV": 1.24, "stable_charges": [0, -1], "transition_levels": [{"charges": "0/-1", "above_valence_band_eV": 1.04, "below_conduction_band_eV": 0.2}]}, "ground_state": {"method": "r²SCAN", "program": "our DFT code", "energy_above_hull_meV_per_atom": 0, "magnetic_order": "none"}, "notes_on_the_results": {"notes": ["VASP then ran HSE06 on two of the defect's structures and on the perfect cell, with the atoms held. Those are the states that were stable in r²SCAN or might become so, and the hybrid hasn't tested any other charge. The valence-band top is the perfect cell's highest level, moved by r²SCAN's step from its k-point to the true top, and the gap of 1.2 eV is HSE06's by our DFT code.", "As the Fermi level rises through the gap, the defect's charge goes from 0 to −1. (0/−1) lies 1.04 eV above the valence-band top and 0.20 eV below the conduction-band bottom. No positive state was found to be stable in the gap.", "Counting from the valence-band top, the study from r²SCAN's energies, in the same gap, has (0/−1) at 0.65 eV.", "At a charge of 0, with three unpaired electrons and 85% of the atoms' spin on one Co, it has 6 N at 2.15 Å, where Mg had 6 N at 2.15 Å. At a charge of −1, with two unpaired electrons and 83% of the atoms' spin on one Co, it has 6 N at 2.16 to 2.18 Å, where Mg had 6 N at 2.15 Å.", "The remaining notes are on the crystal's structure and ground state.", "At its size, the gap in r²SCAN is typically 20 to 40% too narrow, by our tests, and can be under half the real one."]}, "run_times": {"this_property": ["Our DFT code, r²SCAN single point (8 atoms, 192 k-points): 4 s on 4 vCPUs (AMD EPYC).", "Our DFT code, HSE06 single point with band energies (8 atoms, 243 k-points, bands at 1 k-point): 13 s on 16 vCPUs (AMD EPYC).", "Our DFT code, HSE06 single point (8 atoms, 243 k-points): 11 s on 16 vCPUs (AMD EPYC).", "Our DFT code, r²SCAN single point with band energies (8 atoms, 300 k-points, bands at 4 k-points): 5 s on 4 vCPUs (AMD EPYC).", "Our DFT code, r²SCAN DFPT Γ-point phonons, permittivity and Born charges with their ground state (8 atoms, 243 k-points, 243-point k-mesh for the density and further k-points of its own for the field's response): 12 s on 16 vCPUs (AMD EPYC).", "pydefect, finite-size charge corrections, 23 runs: 2 to 4 s each on 4 vCPUs, summing to 53 s.", "Its runs, timed or not, include those on the perfect crystal, and the semilocal search for the defect's structures."]}}